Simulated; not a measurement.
{"formula": "ScMn4Al8", "space_group": "I4/mmm", "property": "surface energy and work function", "of": {"face": "(1 1 0)", "terminations": ["2 Mn, with 2 Al at 1.01 Å beneath it as cut", "2 Al, with 2 Al at 0.74 Å and ScMn2 at 2.10 Å beneath it as cut"]}, "method": {"name": "r²SCAN on a slab", "program": "dft", "known_error": "In our r²SCAN tests on four faces of Fe and Ni, work functions were 0.25 to 1.0 eV too low, and Fe's mean surface energy matched measurement; other magnets' are untested."}, "notes": ["The slab was started in the crystal's magnetic order, and no other was tried at the face.", "The surface stress is rough: in our test on one face of a metal, it went from 0.8 to 1.9 N/m with the mesh and the thickness.", "The moments are sizes, for each element's outermost atoms, however deep those lie. Each is within a sphere whose radius is about 0.4 of its atom's shortest bond, so a change in that bond at the face changes the value by that alone.", "The cut breaks 31.9 Al–Al (2.85 to 3.23 Å), 25.5 Mn–Al (2.55 to 2.65 Å) and 6.4 Sc–Mn (3.35 Å) bonds per nm², for the two new faces together.", "The slab's two sides differ, so its energy and stress are their means, and any pair of numbers is in the order of the terminations.", "The slab is bare and stoichiometric. A learned potential (PET-OMat) chose its cut and starting positions, from which r²SCAN relaxed it, with its middle held. A reconstruction may have been missed, and no other thickness was tried.", "The remaining notes are on the crystal's structure and ground state.", "r²SCAN can give a metal moments that are too large, or that the real one lacks, and can choose the wrong order."], "caution": "The crystal's structure or ground state is in some doubt; see the notes after the results.", "structure": {"cell": {"a": 8.785, "c": 5.046}, "sites": [["Sc", "2a", 0, 0, 0], ["Mn", "8f", 0.25, 0.25, 0.25], ["Al", "8i", 0.338, 0, 0], ["Al", "8j", 0.2814, 0.5, 0]], "relaxed_in": "r²SCAN", "starting_structure": "a measured one from the Crystallography Open Database", "slab": {"atoms": 52, "thickness_A": 12.4, "surface_cell": {"a": 5.05, "b": 12.42, "gamma": 90.0}}}, "values": {"mean_surface_energy_J_per_m2": 1.82, "work_function_eV": [4.33, 4.42], "mean_tensile_surface_stress_averaged_over_directions_N_per_m": 0.9, "outer_atoms_move_out_from_slab_middle_A": [{"Mn": 0.15}, {"Al": 0.07}], "moment_within_spheres_of_topmost_atoms_μB": [{"Mn": 3.82}, {"Mn": 2.82}], "their_moment_within_spheres_in_the_crystal_μB": [{"Mn": 2.6}, {"Mn": 2.6}]}, "ground_state": {"method": "r²SCAN", "program": "dft", "energy_above_hull_meV_per_atom": 17, "magnetic_order": "antiferromagnetic"}, "notes_on_the_results": {"notes": ["Another cut of this face gives 1.83 J/m².", "The remaining notes are on the crystal's structure and ground state.", "Against the structure on which the magnetic orders were first compared, the lowest one's relaxation strains the crystal by up to 2.7% and shifts atoms by up to 0.04 Å."]}, "run_times": {"this_property": ["The learned potential PET-OMat, first guess at the structure, which DFT may not use (26 atoms): 14 s on 4 vCPUs (Intel Xeon).", "The learned potential PET-OMat, screening and relaxations of candidate slabs, 4 runs: from 58 s (at most 96 atoms, 1 face) to 3.9 min (at most 191 atoms, 6 faces) on 16 vCPUs (AMD EPYC), summing to 7.6 min.", "r²SCAN relaxation in a fixed cell, 5 runs (spin-polarised, cell with vacuum, 5 steps): from 2.7 min (52 atoms, 24 k-points) to 9.2 min (78 atoms, 20 k-points) on 16 vCPUs, summing to 21 min.", "r²SCAN single point, 3 runs (spin-polarised): from 6 s (26 atoms, 630 k-points) to 10 s (78 atoms, 42 k-points, cell with vacuum) on one H100 GPU, summing to 25 s.", "r²SCAN single point (26 atoms, 616 k-points, spin-polarised): 6.1 min on 4 vCPUs (Intel Xeon 6975P-C).", "r²SCAN single point, 4 runs (spin-polarised): from 59 s (52 atoms, 55 k-points, cell with vacuum) to 5.3 min (78 atoms, 42 k-points, cell with vacuum) on 16 vCPUs (AMD EPYC), summing to 8.4 min.", "Together these used 10 vCPU-hours and 25 s of an H100.", "These runs were for 5 cuts of its faces together."]}}